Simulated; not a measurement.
{"formula": "C14H14Cl2N2O4", "space_group": "P-1", "property": "spin–orbit splittings at the band edges", "method": {"name": "r²SCAN with spin–orbit coupling", "program": "dft", "known_error": "In our tests on 11 semiconductors with no atom heavier than tellurium, r²SCAN's split-off energies were typically 5% under the measured ones (in Carrier and Wei, arXiv:cond-mat/0403409), while its gaps are usually too narrow, and its spin splittings have had only one test against measurement (Sakano et al., arXiv:1205.3005)."}, "notes": ["The bands, and so the gap, were made self-consistent with spin–orbit coupling, with no atom moved.", "The crystal has an inversion, which with time reversal keeps every level twofold, so no band's spins are split.", "Coordinates of k are in the reciprocal axes of the conventional cell.", "The remaining notes are on the crystal's structure and ground state.", "In a crystal of molecules, the gap in r²SCAN+rVV10 was typically 35 to 45% narrower than by G₀W₀ in our tests."], "caution": "The crystal's structure or ground state is in some doubt; see the notes after the results.", "values": {"r²SCAN_gap_without_the_coupling_eV": 4.11, "r²SCAN_gap_with_the_coupling_eV": 4.11, "valence_top_at": "zone-boundary point k = (0.5, 0, 0)", "conduction_bottom_at": "near k = (0.42, 0.25, −0.67)", "valence_spin_splitting_meV": 0, "valence_spin_splitting_coefficient_α_eV_Å": 0, "conduction_spin_splitting_meV": 0, "conduction_spin_splitting_coefficient_α_eV_Å": 0}, "structure": {"cell": {"a": 4.746, "b": 9.518, "c": 16.595, "alpha": 105.3, "beta": 96.33, "gamma": 92.22}, "sites": [["C", "2i", 0.0135, 0.1938, 0.3446], ["C", "2i", 0.0154, 0.8705, 0.8803], ["C", "2i", 0.0554, 0.2823, 0.496], ["C", "2i", 0.0165, 0.6956, 0.255], ["C", "2i", 0.1362, 0.2919, 0.4194], ["C", "2i", 0.1475, 0.2195, 0.2708], ["C", "2i", 0.1517, 0.8256, 0.5041], ["C", "2i", 0.1935, 0.9135, 0.6557], ["C", "2i", 0.2286, 0.6075, 0.2912], ["C", "2i", 0.2766, 0.9224, 0.5793], ["C", "2i", 0.3041, 0.3727, 0.3073], ["C", "2i", 0.3552, 0.3954, 0.4025], ["C", "2i", 0.4052, 0.7494, 0.9419], ["C", "2i", 0.4503, 0.245, 0.971], ["H", "2i", -0.1206, 0.6259, 0.2012], ["H", "2i", 0.1167, 0.2529, 0.6976], ["H", "2i", 0.1537, 0.3565, 0.5548], ["H", "2i", 0.1992, 0.7163, 0.8015], ["H", "2i", 0.1861, 0.9201, 1.0041], ["H", "2i", 0.218, 0.8344, 0.445], ["H", "2i", 0.2876, 0.9896, 0.7143], ["H", "2i", 0.3054, 0.1401, 0.2527], ["H", "2i", 0.339, 0.5094, 0.4361], ["H", "2i", 0.3468, 0.1367, 0.9404], ["H", "2i", 0.4384, 1.0054, 0.5785], ["H", "2i", 0.3902, 0.7326, 0.0675], ["H", "2i", 0.497, 0.3862, 0.2795], ["H", "2i", 0.4294, 0.6329, 0.5799], ["O", "2i", 0.1097, 0.4749, 0.2853], ["O", "2i", 0.1705, 0.0424, 0.103], ["O", "2i", 0.4537, 0.6619, 0.8775], ["O", "2i", 0.5301, 0.3511, 0.6782], ["N", "2i", 0.0508, 0.7911, 0.8031], ["N", "2i", 0.211, 0.853, 0.9457], ["Cl", "2i", 0.1929, 0.3747, 0.9741], ["Cl", "2i", 0.1906, 0.8348, 0.2215]], "relaxed_in": "r²SCAN+rVV10", "starting_structure": "a measured one from the Crystallography Open Database"}, "ground_state": {"method": "r²SCAN+rVV10", "program": "dft", "energy_above_hull_meV_per_atom": 246, "magnetic_order": "none"}, "notes_on_the_results": {"notes": ["Without the coupling, neither edge is a threefold level that lies clear of the other bands, so no split-off energy is given.", "The remaining notes are on the crystal's structure and ground state.", "The crystal's relaxation moved far from the starting structure.", "Its volume ends 7% smaller than in the measured structure from which it began. The calculation leaves out thermal and zero-point expansion."]}, "run_times": {"this_property": ["r²SCAN single point, 2 runs (72 atoms): 11 s (20 k-points) and 22 s (56 k-points) on 16 vCPUs (AMD EPYC).", "r²SCAN single point with band energies, 2 runs (72 atoms, 20 k-points): 24 s (bands at 29 k-points) and 27 s (bands at 54 k-points) on 16 vCPUs.", "r²SCAN+SOC single point with band energies (72 atoms, 20 k-points, with a search for the band edges over many further k-points): 34 s on 16 vCPUs (AMD EPYC).", "Together these used 31 vCPU-minutes."]}}